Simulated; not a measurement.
{"material": "amorphous As₁₈Ge₁₁S₄₂Se₂₉", "family": "infrared chalcogenide glasses", "design": {"base": "S", "second": "Ge", "second_percent": 11, "third": "Se", "third_percent": 29, "fourth": "As", "fourth_percent": 18}, "nominal_atomic_percent": {"As": 18.0, "Ge": 11.0, "S": 42.0, "Se": 29.0}, "method": "One cell of this glass, which learned potentials quenched from the melt and DFT then relaxed. One cell's values scatter about the glass's. The melts were cooled under a load, which was chosen to bring six trial glasses near their measured densities. So fast a quench leaves more disorder than a real glass has, and the composition may really crystallise or unmix. VASP then calculated the cells in r²SCAN+rVV10 at one k-point, without spin. A cell counts as relaxed if no force is over 0.15 eV/Å. A learned potential proposes how the ions follow a strain or a field, and directions in which it slides are pinned. That can leave one cell's modulus a fifth too high. The moduli are Voigt's averages, an upper bound. Neighbours are counted within 0.4 Å of the sum of their covalent radii but not across four-membered rings, and their means are over the atoms. The mean bond length averages each kind of bond's median. The formation energy is from the elements' crystals and molecules, whose runs had their own cutoff and k-meshes, with no correction. The electrons' responses are plain r²SCAN's. The spectrum is of independent electrons on a finer mesh, with the empty bands raised by HSE06's shift. Tauc's line is fitted where α is 100,000 to 400,000 per cm. The index is at 1550 nm, from that spectrum alone. The index leaves out the defects' absorption, below the Tauc gap or under 0.25 eV in r²SCAN. A nearly gapless cell's index can be a fifth from the others'.", "check_against_measurements": {"summary": "Against measurements on chalcogenide films and glasses, this method's mean error, and its root-mean-square error in a change, were: density 3% low and 4% (32 cases, and 1 with no value); Young's modulus 14% low and 20% (32 cases); index 7% high and 11% (18 cases); dielectric constant κ 4% high and 24% (8 cases, and 2 with no value); Tauc gap 22% low and 29% (27 cases). Over amorphous materials of all sorts, they were 1% high and 2% for 50 bond lengths, and 1% high and 13% for 53 coordination numbers. Between like materials the Tauc gap did no better than predicting no change. There were too few cases to judge dielectric constant κ. No formation energy or thermal conductivity was compared.", "properties": {"density": {"bar": "met", "least_change_taken_as_resolved": "10%"}, "Young's modulus": {"bar": "missed, with an error in a change of 20%, against a bar of 13% and 44% for predicting no change", "least_change_taken_as_resolved": "22%"}, "refractive index": {"bar": "missed, with an error in a change of 11%, against a bar of 3.5% and 22% for predicting no change", "least_change_taken_as_resolved": "13%"}, "mean bond length": {"bar": "missed, with an error in a change of 2.7% among films, against a bar of 2% and 22% for predicting no change", "least_change_taken_as_resolved": "4%"}, "mean coordination number": {"bar": "missed, with an error in a change of 13% (15% among films), against a bar of 10% and 69% for predicting no change", "least_change_taken_as_resolved": "17%"}}, "failed": {"Tauc gap, between like materials": "an error in a change of 29%, against a bar of 9% and 24% for predicting no change"}}, "atoms_in_the_cell": {"As": 18, "Ge": 11, "S": 42, "Se": 29}, "density_g_per_cm3": 3.387, "youngs_modulus_gpa": 13.859, "mean_coordination": 2.4, "mean_bond_length_angstrom": 2.294, "formation_energy_ev_per_atom": -0.095, "bulk_modulus_gpa": 10.221, "shear_modulus_gpa": 5.439, "failures": [], "structure_from_the_learned_potential": {"cubic_cell_side_angstrom": 14.04, "positions_angstrom": {"As": [[6.546, 5.835, 2.711], [3.095, 4.971, 11.095], [8.922, 4.698, 5.948], [3.053, 13.373, 13.176], [10.956, 8.247, 6.807], [5.055, 12.345, 10.518], [8.788, 13.429, 11.797], [12.051, 2.89, 13.106], [11.669, 1.18, 8.387], [6.44, 1.388, 7.258], [1.009, 0.8, 3.243], [1.658, 6.915, 2.739], [4.082, 2.442, 12.789], [0.969, 11.912, 5.19], [14.028, 9.219, 6.918], [9.823, 4.429, 2.39], [9.997, 13.865, 4.307], [3.354, 8.627, 5.957]], "Ge": [[6.046, 12.353, 7.108], [3.729, 5.622, 6.7], [9.599, 3.586, 11.323], [8.375, 6.068, 9.176], [11.419, 9.785, 0.152], [10.884, 13.178, 0.74], [2.963, 9.947, 3.0], [6.504, 3.113, 10.093], [7.769, 11.801, 4.01], [0.033, 12.637, 8.312], [11.324, 6.408, 13.943]], "S": [[4.46, 8.601, 3.98], [0.959, 9.017, 3.309], [13.702, 6.034, 3.385], [6.642, 10.797, 5.658], [5.113, 1.694, 9.134], [11.99, 13.102, 7.622], [3.436, 9.948, 0.797], [7.67, 3.839, 2.728], [8.593, 2.338, 9.79], [5.668, 7.17, 11.819], [4.967, 4.192, 5.482], [13.623, 13.276, 4.026], [9.202, 9.329, 13.928], [4.942, 0.054, 6.227], [0.443, 13.993, 10.035], [12.867, 7.437, 7.704], [2.062, 6.754, 5.765], [8.552, 9.04, 1.809], [0.879, 5.075, 10.738], [10.869, 0.706, 2.312], [5.961, 7.542, 13.769], [5.418, 5.756, 0.742], [13.124, 8.33, 11.775], [11.768, 3.568, 10.93], [4.836, 7.495, 7.27], [12.153, 10.062, 6.024], [9.956, 11.585, 4.212], [8.702, 5.645, 11.376], [12.702, 4.717, 0.253], [4.497, 2.219, 0.942], [12.359, 10.191, 12.173], [2.701, 4.198, 13.177], [12.026, 13.915, 12.951], [10.997, 13.14, 11.359], [9.706, 2.544, 5.782], [1.166, 12.735, 0.15], [9.309, 5.962, 0.788], [12.262, 8.002, 1.145], [7.75, 14.027, 3.924], [10.127, 9.079, 8.772], [2.638, 4.097, 7.944], [1.631, 13.253, 6.857]], "Se": [[7.827, 13.589, 8.032], [4.473, 4.807, 3.431], [10.208, 5.913, 4.326], [4.696, 12.694, 0.785], [3.506, 7.349, 11.324], [10.245, 5.296, 7.919], [0.202, 10.417, 9.05], [8.402, 11.239, 10.814], [3.027, 12.128, 3.945], [6.186, 3.615, 12.358], [11.316, 7.095, 11.621], [6.001, 0.626, 0.635], [3.006, 11.598, 11.543], [9.643, 2.594, 13.454], [0.844, 5.253, 8.502], [13.44, 2.582, 3.111], [0.468, 4.286, 4.432], [11.844, 2.466, 6.327], [8.043, 8.377, 8.668], [13.964, 1.777, 8.894], [6.363, 10.866, 11.874], [8.674, 12.765, 0.067], [4.735, 11.004, 8.535], [0.546, 0.707, 0.858], [6.949, 10.553, 2.131], [1.483, 9.321, 14.024], [12.136, 11.409, 1.659], [1.581, 7.025, 0.306], [6.322, 5.008, 8.655]]}}, "structure_relaxed_by_dft": {"cubic_cell_side_angstrom": 14.154, "positions_angstrom": {"As": [[6.679, 5.834, 2.934], [3.201, 5.256, 11.335], [9.112, 4.649, 6.029], [3.092, 13.472, 13.228], [10.997, 8.411, 6.795], [5.01, 12.443, 10.513], [8.837, 13.415, 11.839], [12.05, 2.929, 13.413], [11.807, 1.096, 8.53], [6.528, 1.403, 7.3], [0.995, 0.846, 3.225], [1.604, 6.95, 2.716], [4.14, 2.593, 12.915], [0.876, 11.986, 5.138], [14.101, 9.305, 6.85], [9.935, 4.463, 2.436], [10.065, 13.995, 4.239], [3.451, 8.598, 5.915]], "Ge": [[6.08, 12.455, 7.122], [3.694, 5.569, 6.75], [9.683, 3.581, 11.442], [8.513, 6.091, 9.213], [11.494, 9.908, 0.067], [10.969, 13.372, 0.65], [2.932, 9.997, 2.963], [6.621, 3.167, 10.143], [7.786, 11.958, 3.95], [0.04, 12.612, 8.386], [11.374, 6.513, 14.121]], "S": [[4.45, 8.611, 3.867], [0.948, 9.046, 3.342], [13.758, 6.096, 3.402], [6.64, 10.945, 5.596], [5.203, 1.772, 9.169], [12.099, 13.133, 7.752], [3.344, 10.07, 0.745], [7.802, 3.842, 2.866], [8.696, 2.318, 9.897], [5.829, 7.341, 12.224], [4.695, 3.966, 5.532], [13.715, 13.438, 3.992], [9.277, 9.407, 14.032], [5.005, 0.086, 6.277], [0.529, 13.971, 10.106], [12.933, 7.447, 7.448], [2.073, 6.774, 5.811], [8.68, 9.208, 1.824], [0.977, 5.292, 11.017], [10.958, 0.759, 2.256], [6.014, 7.652, 0.039], [5.568, 5.796, 0.948], [13.19, 8.31, 11.894], [11.877, 3.503, 11.194], [4.984, 7.386, 7.094], [12.229, 10.207, 6.006], [9.986, 11.718, 4.073], [8.783, 5.65, 11.411], [12.737, 4.802, 0.345], [4.65, 2.279, 0.933], [12.375, 10.182, 12.147], [2.886, 4.431, 13.413], [12.004, 0.017, 12.92], [11.073, 13.054, 11.506], [9.951, 2.501, 5.85], [1.167, 12.87, 0.073], [9.381, 6.082, 0.931], [12.346, 8.16, 1.141], [7.818, 0.046, 3.912], [10.297, 9.081, 8.878], [2.584, 4.223, 8.176], [1.612, 13.183, 6.884]], "Se": [[7.857, 13.669, 8.089], [4.529, 4.88, 3.531], [10.412, 5.872, 4.414], [4.699, 12.87, 0.79], [3.701, 7.624, 11.64], [10.404, 5.31, 7.98], [0.079, 10.364, 9.082], [8.427, 11.218, 10.881], [2.961, 12.174, 3.944], [6.257, 3.703, 12.404], [11.36, 7.079, 11.772], [6.063, 0.632, 0.538], [3.052, 11.615, 11.661], [9.608, 2.737, 13.636], [0.918, 5.552, 8.806], [13.5, 2.604, 3.137], [0.412, 4.329, 4.413], [12.058, 2.405, 6.485], [8.197, 8.422, 8.79], [14.116, 1.666, 9.048], [6.343, 11.014, 11.907], [8.759, 12.849, 0.044], [4.797, 11.062, 8.545], [0.538, 0.704, 0.82], [6.995, 10.62, 2.112], [1.353, 9.452, 0.013], [12.24, 11.586, 1.519], [1.54, 7.158, 0.261], [6.479, 5.031, 8.658]]}}, "run_times": ["melt and quench on a learned NEP in LAMMPS, and an anneal on PET-MAD-S 1.6, 6 runs (100 atoms): 1,152 to 1,545 s each on 4 vCPUs (AMD EPYC).", "r²SCAN+rVV10 relaxation in VASP, 6 runs (100 atoms): 419 to 4,824 s each on 16 vCPUs (AMD EPYC, Intel Xeon).", "r²SCAN response to a field in VASP, 4 runs (100 atoms): 1,569 to 3,846 s each on 16 vCPUs (AMD EPYC, Intel Xeon).", "r²SCAN+rVV10 force constants in VASP, 4 runs (100 atoms): 547 to 569 s each on 16 vCPUs (AMD EPYC, Intel Xeon).", "r²SCAN+rVV10 elastic constants in VASP, 6 runs (100 atoms): 785 to 1,453 s each on 16 vCPUs (AMD EPYC, Intel Xeon).", "HSE06 levels in VASP, 4 runs (100 atoms): 153 to 309 s each on 16 vCPUs (AMD EPYC).", "r²SCAN optical spectrum in VASP, 4 runs (100 atoms): 480 to 567 s each on 16 vCPUs (AMD EPYC)."]}